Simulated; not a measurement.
{"film": "amorphous InGaZnO₄ of low density (4.75 g/cm³)", "defect": "one H in an oxygen vacancy", "series": "Single H atoms in oxygen vacancies in amorphous InGaZnO₄ of low density (4.75 g/cm³), from site to site", "method": "Plane-wave PAW DFT in our DFT code, at the one k-point (¼, ¼, ¼) and at the film's own fixed lattice. r²SCAN found the structures, with the middle of a smooth cutoff at 330 eV in the searches and then at 540 eV. HSE06, DD-PBE0 and HISS are single points at those structures, at 510 eV. DD-PBE0 has 1/ε∞ = 0.337 of exact exchange, by the film's calculated ε∞, and HISS is a double range-separated hybrid. An even number of electrons was relaxed without spin, and then tested for a lower magnetic state in r²SCAN, but in the hybrids only at saddles with a narrow gap. \"HSE06, relaxed\" is no single point, but has each structure converged again in HSE06. At each charge DFT relaxed starting structures about the site, and for a full shell that stayed there a learned potential proposed more. The lowest form at the site was taken, which needn't be the lowest in the cell. Where hops were searched, it then settled, step by step, into any lower minimum that it reaches with its electrons kept, either over less than 0.2 eV or, if that minimum is no hop away, by a way no higher than its lowest hop. Values are for the settled form unless they say otherwise. Only forms with the H on metal were searched, and a hydroxyl beside trapped electrons may lie lower. Further electrons count as the defect's if a metal within 4.2 Å of the H has a good share of them, so their trap may be a new bond beside it. Some starts at −1 moved metals or an O by 1 to 3 Å to make room for one, and how fast such a form arises is unknown. The learned potential followed up only the first round of those starts, and only where that gave a new or lower form. A formation energy has the Fermi level at the conduction edge, counts O from ½O₂ and H from ½H₂ at rest, and has Kumagai and Oba's correction for a charge's images. A level (q/q′) is the Fermi level at which those charges tie. Levels are counted from the same method's conduction edge in the perfect cell, with its atoms at rest, so a negative one is in the gap and a positive one in the band. That edge is at Γ, from a 2×2×2 mesh. Electrons that spread over more than a quarter of the atoms are the band's, and give no value. Atoms' shares and charges, lengths and harmonic wavenumbers are r²SCAN's. A free energy adds the ideal gas and three modes for each atom that comes or goes, and no other change in the film's vibrations or edges. To see whether the glass itself had relaxed, each full shell's form was undone, with any missing O put back in the best of up to 25 holes. A form one hop away wasn't, and may include such a gain. It's the end of one of the lowest few hops, and others may end lower. In, Ga and Zn count as bonded to O within 2.65, 2.35 and 2.5 Å, and to H within 2.45, 2.2 and 2.25. A bond to O is broken or made if it passes that by 0.15 Å on both sides. Coordinates are in Å from the O, the vacant site, the H or the middle of two H.", "film's_making": "The film is modelled by 8 cubic, periodic and stoichiometric cells of 168 atoms, with no surface and no hydrogen of their own. A learned potential cooled each from a melt, at 10 K/ps from 1,900 to 700 K, in a swollen box that it then released, which left it less dense, with wider voids. r²SCAN relaxed the cells to zero pressure, though a cube keeps a shear stress of about 1 GPa, and aged them: it put a vacancy (neutral, and +2) or a proton at each O, or a hydride beside each metal atom, relaxed, undid that and relaxed again, and kept any form that was over 0.04 eV lower with no O–O or metal–metal bond. A wider search can still find lower ones. A sputtered or ALD film isn't made so, and its structure may differ.", "known_errors": "At 34 sites r²SCAN's search was repeated with twice the effort and another seed. Of their 60 forms, 49 kept their energy within 0.05 eV. Seven came out lower, by up to 0.4 eV (about 30% of r²SCAN's gap), and four higher, by up to 0.75. Forms in five compositions were relaxed again in cells eight times as large, in r²SCAN at the lower cutoff and with no new search. Some bare vacancies then gave their electrons to the band, and fell by 0.4 to 1.5 eV (30% of r²SCAN's gap or more), so the small cell can hold forms that a film wouldn't. They were all three neutral ones whose filled level lay within 0.3 eV of the conduction edge, three of 13 from there to 0.7, and seven of nine at +1 within 0.6, but none of 13 deeper forms. With electrons kept at the defect, 39 levels moved by 0.05 eV (root mean square; 4% of that gap), and 81 formation energies by 0.06, but 20 others, in which more than five atoms move over 0.5 Å, by 0.18 (15%). At the same structures, 16 r²SCAN levels differed in VASP by 0.04 eV, and 40 formation energies by 0.07 (root mean squares; 3 and 5% of the gap). From each method's conduction edge, 29 levels lay on average 0.57 eV higher in r²SCAN than in the RPA with G₀W₀'s edge, and 0.40 higher in HSE06 (19 and 14% of G₀W₀'s gap). DD-PBE0's and HISS's differed from the RPA's by 2 and 5% of it (root mean squares), though their gaps are 17% wider. Those tests were made before starts that rearrange the film were added at −1. With about twice the starts, that form's energy then stayed within 0.05 eV at 11 of 16 sites, fell at two, by up to 0.7 eV (about half of r²SCAN's gap), and rose at three, by up to 0.5. In cells eight times as large, 20 forms with two electrons trapped beside one H were relaxed again too. Five of the nine whose filled level lay over r²SCAN's conduction edge or within 0.3 eV of it gave them to the band, but none of 11 deeper ones. With their electrons kept, their levels moved by 0.05 eV (root mean square; 3% of r²SCAN's gap). ", "lab_check": "We found no measured thermodynamic level or formation energy of this defect in an amorphous film, so those and their trends with composition are unchecked. In crystalline ZnO, r²SCAN makes H on an O site a shallow donor, as is observed. Five of hydrogen's harmonic wavenumbers in crystalline ZnO and In₂O₃ were 5.3% from measured ones in r²SCAN (root mean square, with the stretches' anharmonicity taken out), which just misses our bar of 5%. This defect's two were 8% low and 5% high. HSE06's gap of amorphous InGaZnO₄ is 21% under measured ones, and DD-PBE0's and HISS's are 8 to 9% over.", "cell": {"atoms": "In24 Ga24 Zn24 O96", "side_Å": 13.71, "film's_density_g/cm³": 4.75}, "site": "cell 4, site 166 (GaZn3), an O that was chosen at random, apart from its cell's others", "that_O_in_the_perfect_film": {"its_metals_(and_how_many_O_each_has)": "Ga at 1.86 Å (4 O), Zn at 1.96 Å (4 O), Zn at 2.00 Å (4 O), Zn at 2.07 Å (4 O)", "Bader_charge_e": -1.29, "electron's_potential_energy_over_the_mean_at_O_eV": -0.28, "atoms_within_3.5_Å_xyz": "O 0.00 0.00 0.00; Ga 1.33 1.15 -0.59; Zn 0.49 -1.52 1.13; Zn -1.29 1.19 0.97; Zn -0.12 -0.67 -1.95; O 1.20 0.71 -2.38; O 2.87 0.89 0.33; O -0.73 -2.93 0.33; O -1.42 2.72 -0.26; O 1.21 -2.11 -1.97; O -2.47 0.09 2.00; O -0.22 2.48 2.05; O 0.06 -1.38 2.96; O 1.22 2.99 -0.79; O 2.44 -2.11 0.94"}, "cell's_gap_eV": {"r²SCAN": 1.08, "HSE06": 2.24, "DD-PBE0": 3.78, "HISS": 3.04, "HSE06, relaxed": 2.31}, "calculated_static_permittivity_in_the_correction": 8.0, "charges": [{"charge": "+1", "starting_structures": "28", "hydrogen_is": "H on metal", "hydrogen": [{"nearest_O_Å": 2.782, "its_metals": "Ga at 1.65 Å (3 O), Zn at 1.88 Å (3 O), Zn at 2.14 Å (3 O)", "Bader_charge_e": -0.46}], "from_the_chosen_site_Å": 0.49, "film's_change": {"furthest_move": "Zn by 0.92 Å", "move_over_0.5_Å": "2 Zn", "bonds_broken": "1 Zn–O", "bonds_made": "1 Zn–O"}, "atoms_within_3.5_Å_xyz": "H 0.00 0.00 0.00; Ga 1.05 0.98 -0.82; Zn 0.33 -1.70 0.72; Zn -1.60 1.18 0.80; O 2.68 0.75 -0.06; O 0.94 0.56 -2.60; O -0.37 2.37 1.68; O -0.14 -1.57 2.52; O -0.97 -2.82 -0.26; O -1.61 2.47 -0.61; Zn -0.18 -0.88 -2.87; O -2.67 -0.13 1.59; O 1.02 2.80 -1.13; O 2.25 -2.21 0.52", "H's_wavenumbers_cm⁻¹": [1545, 838, 658], "formation_energy_eV": {"r²SCAN": 3.69, "HSE06": 3.82, "DD-PBE0": 4.5, "HISS": 4.32, "HSE06, relaxed": 3.86}, "of_which_the_images'_correction_in_r²SCAN_eV": 0.18, "a_lower_form_one_hop_away": {"hop": "from H on metal to a hydroxyl", "barrier_in_r²SCAN_eV": 1.53, "formation_energy_eV": {"r²SCAN": 3.13, "HSE06": 3.21, "DD-PBE0": 3.97, "HISS": 3.84, "HSE06, relaxed": 3.23}}, "to_add_for_a_free_energy_eV": {"for its H, against 0.05 bar of H₂": {"100 °C": 0.3}, "note": "Those two gases can't be in equilibrium together. In H₂, water sets a far lower potential for O, which wasn't calculated."}}, {"charge": "0", "starting_structures": "12, of which 2 gave electrons to the conduction band", "hydrogen_is": "H on metal", "hydrogen": [{"nearest_O_Å": 2.752, "its_metals": "Ga at 1.66 Å (3 O), Zn at 1.82 Å (2 O)", "Bader_charge_e": -0.46}], "trapped_electrons": {"of_the_highest_filled_level": "In with 4 O has 21% (and gains 0.32 e), Zn with 2 O has 16% (and gains 0.29 e)", "closest_of_those_metals": "In–Zn at 3.11 Å, against 3.02 in the perfect film"}, "from_the_chosen_site_Å": 0.49, "film's_change": {"furthest_move": "O by 2.19 Å", "move_over_0.5_Å": "1 O and 1 Zn", "bonds_broken": "1 Zn–O", "bonds_made": "1 In–O"}, "trapped_electrons'_Kohn–Sham_level_eV": {"r²SCAN": -0.34, "HSE06": -0.84, "DD-PBE0": -2.1, "HISS": -1.28, "HSE06, relaxed": -0.91}, "formation_energy_eV": {"r²SCAN": 4.95, "HSE06": 5.01, "DD-PBE0": 5.15, "HISS": 5.37, "HSE06, relaxed": 5.01}}, {"charge": "−1", "starting_structures": "110, of which 50 gave electrons to the conduction band, 8 trapped their charge elsewhere in the film and 1 went to another place or bonding", "hydrogen_is": "H on metal", "hydrogen": [{"nearest_O_Å": 2.65, "its_metals": "Ga at 1.61 Å (3 O), Zn at 1.81 Å (3 O)", "Bader_charge_e": -0.43}], "trapped_electrons": {"of_the_highest_filled_level": "In with 3 O has 25% (and gains 0.74 e), Zn with 2 O has 17% (and gains 0.45 e)", "closest_of_those_metals": "In–Zn at 2.55 Å, against 3.02 in the perfect film"}, "from_the_chosen_site_Å": 0.79, "film's_change": {"furthest_move": "O by 1.88 Å", "move_over_0.5_Å": "4 O, 2 Zn and 1 In", "bonds_broken": "1 In–O and 1 Zn–O", "bonds_made": "2 Zn–O"}, "atoms_within_3.5_Å_xyz": "H 0.00 0.00 0.00; Ga 1.02 0.71 -1.01; Zn -1.55 0.88 0.35; O -1.89 -1.63 -0.90; Zn -0.84 -2.50 0.47; O -0.51 2.23 1.42; O 0.51 0.30 -2.73; O 2.73 0.44 -0.46; Zn -0.73 -1.18 -2.46; O -0.44 -1.91 2.18; O -1.64 2.33 -0.94; O 1.07 2.57 -1.32; O -2.75 -0.05 1.48; Ga -0.12 3.38 -0.05; Zn -1.69 -0.69 2.93", "H's_wavenumbers_cm⁻¹": [1714, 957, 671], "trapped_electrons'_Kohn–Sham_level_eV": {"r²SCAN": -0.52, "HSE06": -1.18, "DD-PBE0": -2.49, "HISS": -1.68, "HSE06, relaxed": -1.18}, "formation_energy_eV": {"r²SCAN": 4.65, "HSE06": 4.39, "DD-PBE0": 3.97, "HISS": 4.54, "HSE06, relaxed": 4.35}, "of_which_the_images'_correction_in_r²SCAN_eV": 0.11, "to_add_for_a_free_energy_eV": {"note": "Those two gases can't be in equilibrium together. In H₂, water sets a far lower potential for O, which wasn't calculated."}}], "level_(+1/−1)_from_the_conduction_edge_eV": {"r²SCAN": 0.48, "HSE06": 0.28, "DD-PBE0": -0.27, "HISS": 0.11, "HSE06, relaxed": 0.24}, "that_level_with_the_lower_forms_one_hop_away_eV": {"r²SCAN": 0.76, "HSE06": 0.59, "DD-PBE0": 0.0, "HISS": 0.35, "HSE06, relaxed": 0.56}, "stable_charge_at_the_conduction_edge,_before_any_hop": {"r²SCAN": "+1", "HSE06": "+1", "DD-PBE0": "−1", "HISS": "+1", "HSE06, relaxed": "+1"}, "those_methods_agree_on_it": false, "repeats": [{"method": "r²SCAN in VASP 6.6.1, with its usual PAW potentials (In_d, Ga_d, Zn, O and H), at 600 eV and at the same k-point and structures. Where a filled level lies within 0.5 eV of the conduction edge, the lower of a singlet and a triplet is taken. A charged cell's PBEsol start warns of BRMIX, as it begins from neutral atoms. The gases, the alignment, the gap and the edge are VASP's own, the last two from a run at Γ alone.", "cell's_gap_eV": 1.04, "formation_energy_by_charge_eV": {"+1": 3.77, "−1": 4.63}, "level_(+1/−1)_from_the_conduction_edge_eV": 0.43}], "notes": ["At charge 0, in r²SCAN, the highest filled level lies over the conduction edge or within 0.6 eV of it, so in a larger cell the band may take its electrons.", "At charge −1, a start whose charge was trapped further off, and so doesn't count as this defect's, lay 0.2 eV lower in the search.", "At charge −1, a start in which the vacancy or its H went to another place or bonding lay 0.5 eV lower in the search.", "In DD-PBE0, the other charge is the stable one after that hop."], "note_on_the_runs": "A run of rough relaxations has up to four, with the time of all and the steps of the longest.", "run_times": ["rough r²SCAN relaxations of a search, in our DFT code, 14 runs (168 atoms): 55 to 414 s each on 8 vCPUs (AMD EPYC, Intel Xeon).", "relaxations with a learned potential, and not DFT, 2 runs (168 atoms): 4 to 5 s each on one shared H100.", "rough r²SCAN relaxations of a search, in our DFT code, 58 runs (168 atoms): 196 to 8,883 s each on 4 vCPUs (AMD EPYC, AMD EPYC 9755, Intel Xeon).", "r²SCAN relaxation and single point, in our DFT code, 5 runs (168 atoms): 262 to 912 s each on 8 vCPUs (AMD EPYC, AMD EPYC 9755, Intel Xeon).", "single points in HSE06, DD-PBE0, HISS, with the search for lower states, in our DFT code, 4 runs (168 atoms): 42 to 143 s each on one H100.", "HSE06 relaxation and single point, in our DFT code, 4 runs (168 atoms): 25 to 62 s each on one H100.", "single points in HSE06, DD-PBE0, HISS, with the search for lower states, in our DFT code (168 atoms): 42 s on one H200.", "HSE06 relaxation and single point, in our DFT code (168 atoms): 26 s on one H200.", "r²SCAN force constants by finite differences, in our DFT code, 3 runs (168 atoms): 276 to 464 s each on 8 vCPUs (AMD EPYC, AMD EPYC 9755).", "the molecule O₂ in each method, in our DFT code (2 atoms): 75 s on one H200.", "the molecule H₂ in each method, in our DFT code (2 atoms): 55 s on one H200.", "rough r²SCAN relaxations of a search, in our DFT code (168 atoms): 8 s on one H200.", "r²SCAN relaxation and single point, in our DFT code (168 atoms): 14 s on one H200.", "single points in r²SCAN, HSE06, DD-PBE0, HISS, with the search for lower states, in our DFT code (168 atoms): 135 s on one H200.", "single points in HSE06, with the search for lower states, in our DFT code (168 atoms): 42 s on one H200."]}